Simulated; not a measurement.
{"formula": "NaCN", "space_group": "Pmmn", "property": "surface energy and band edges", "of": {"face": "(0 1 0)", "termination": "NaCN, with NaCN at 2.70 Å beneath it as cut"}, "method": {"name": "r²SCAN on a slab, with HSE06 for the band edges that are marked so", "program": "dft", "known_error": "In our tests on ten faces, ionisation energies were on average 0.4 eV off in HSE06 and 0.8 in r²SCAN, and up to 1.1 and 1.7 too low (MgO), and seven faces' affinities 0.3 and 0.4 eV off on average, and up to 0.9 and 1.2; the surface energy is untested."}, "notes": ["The cut breaks 11.4 Na–C (2.81 Å) and 11.4 Na–N (2.72 Å) bonds per nm², for the two new faces together.", "The slab is bare and stoichiometric. A learned potential (PET-OMat) chose its cut and starting positions, from which r²SCAN relaxed it, with its middle held. A reconstruction may have been missed.", "The remaining notes are on the crystal's structure and ground state.", "The gap in r²SCAN is typically 20 to 30% too narrow, by our tests."], "caution": "Some of these results are doubtful; see the notes after them.", "structure": {"origin_choice": 2, "cell": {"a": 3.604, "b": 5.392, "c": 4.853}, "sites": [["Na", "2a", 0.25, 0.25, 0.2147], ["C", "2b", 0.25, 0.75, 0.3768], ["N", "2b", 0.25, 0.75, 0.1361]], "relaxed_in": "r²SCAN", "starting_structure": "a calculated one from the Materials Project", "slab": {"atoms": 24, "thickness_A": 21.6, "surface_cell": {"a": 3.6, "b": 4.85, "gamma": 90.0}}}, "values": {"surface_energy_J_per_m2": 0.15, "ionisation_energy_eV": 7.0, "electron_affinity_eV": 1.33, "ionisation_energy_hse06_eV": 7.74, "electron_affinity_hse06_eV": 0.89, "gap_at_face_eV": 5.67, "tensile_surface_stress_averaged_over_directions_N_per_m": 0.4, "outer_atoms_move_out_from_slab_middle_A": {"Na": -0.07, "C": 0.12, "N": -0.05}}, "ground_state": {"method": "r²SCAN", "program": "dft", "energy_above_hull_meV_per_atom": 191, "magnetic_order": "none"}, "notes_on_the_results": {"notes": ["The face is weakly bound and r²SCAN lacks long-range dispersion forces, so its surface energy may be too low.", "The remaining notes are on the crystal's structure and ground state.", "Learned potentials relaxed some other structures of this formula and put them higher, and DFT didn't calculate them, so one may still be lower."]}, "run_times": {"this_property": ["The learned potential PET-OMat, first guess at the structure, which DFT may not use (6 atoms): 10 s on 4 vCPUs (AMD EPYC).", "The learned potential PET-OMat, screening and relaxations of candidate slabs, 3 runs (at most 128 atoms): from 60 s (1 face) to 3.2 min (12 faces) on 16 vCPUs, summing to 5.6 min.", "r²SCAN relaxation in a fixed cell, 8 runs (cell with vacuum): from 6 s (18 atoms, 20 k-points, 4 steps) to 18 s (42 atoms, 9 k-points, 7 steps) on 16 vCPUs (AMD EPYC), summing to 84 s.", "r²SCAN single point, 10 runs: from 3 s (6 atoms, 150 k-points) to 18 s (30 atoms, 16 k-points, cell with vacuum) on 4 vCPUs (AMD EPYC), summing to 93 s.", "r²SCAN single point, 5 runs (16 k-points, cell with vacuum): from 8 s (30 atoms) to 12 s (42 atoms) on 16 vCPUs (AMD EPYC), summing to 47 s.", "r²SCAN single point with band energies, 4 runs (cell with vacuum): from 6 s (24 atoms, 30 k-points, bands at 33 k-points) to 22 s (42 atoms, 16 k-points, bands at 20 k-points) on 16 vCPUs (AMD EPYC), summing to 67 s.", "r²SCAN single point with band energies, 2 runs (6 atoms, bands at 1 k-point): 3 s (54 k-points) and 4 s (72 k-points) on 4 vCPUs (AMD EPYC).", "HSE06 single point with band energies (6 atoms, 54 k-points, bands at 4 k-points): 6 s on 16 vCPUs (AMD EPYC).", "HSE06 single point, 4 runs (cell with vacuum): from 7 s (18 atoms, 12 k-points) to 15 s (30 atoms, 4 k-points) on 16 vCPUs (AMD EPYC), summing to 47 s.", "Together these used 2.7 vCPU-hours.", "These runs were for 4 cuts of its faces together."]}}